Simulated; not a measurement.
{"material": "amorphous SiO₂/largely crystalline HfO₂ with an oxide layer of 50% Eu and 50% Nb", "family": "dipole layers between amorphous silica and largely crystalline hafnia", "design": {"dopant": "Eu", "codopant": "Nb", "share": 50}, "added_cations_1e14_per_cm2": {"Eu": 3.63, "Nb": 3.63}, "method": "Learned potentials made this structure. NEP89 quenched the two films, and PET-MAD relaxed them, and then, with every mass set to 25 u, melted the middle of the stack at 5000 K, held it at 3200 K for 4.5 ps, cooled it to 1400 K in 9 ps and then to 100 K, and relaxed it. r²SCAN in VASP at 420 eV (PAW, Γ point, dipole correction) then relaxed it for up to 12 steps, towards 0.12 eV/Å. Atoms tagged 0 stayed where the potentials put them, and those tagged 2 moved as one body. A threshold shift is the vacuum step of a blank, which is the same stack with a layer of HfO₂, less this stack's. The learned potential is poor for open 4f shells, so it melted Y in place of Eu, and only the DFT relaxation tells the two apart. There Eu is trivalent, with its 4f electrons held in the core, so their levels are left out of the gap. Our DFT code has no PAW file of Eu, Gd or Yb with 4f in the core, so VASP calculated these cells. The undoped ones are our DFT code's.", "check_against_measurements": "This method missed its check: for six elements, differences between mean shifts were 0.32 V off, where 0.25 was allowed and predicting no change gives 0.44. That supports a large change's direction, and not its size. The other quantities are unchecked. No measured shift was compared for Eu. No measured shift was compared for Nb.", "limits": "There is no silicon channel, gate metal or fixed charge, and the layer was put at the interface by hand. The potentials have no explicit long-range electrostatics. PET-MAD's energies favour large dipoles more than r²SCAN's do, so it probably exaggerates differences between layers. The slab's free faces can set its gap. The melt's height is fixed by an assumed volume for each oxide, which the added thickness mostly repeats.", "note": "This is one small glass. Its step scatters from glass to glass by 0.6 to 1.2 V, depending on the layer, so only the mean of many is a prediction. A state's shares are of its weight inside VASP's PAW spheres, and another division would give other shares.", "zero_of_the_shifts": "The blank only adds HfO₂ to HfO₂, which should shift nothing, yet its vacuum step lies 0.26 ± 0.05 V from that of the stack with no layer, for an unknown cause. So the zero of these shifts is unsure by about that much, and those from the blank were mostly more negative than the measured ones. This layer's mean shift is negative from the blank and positive from the stack with no layer, so the calculation doesn't show which way it moves a threshold.", "threshold_shift_of_all_cells_V": {"mean": -0.213, "standard_error": 0.067, "cells": 127, "mean_from_the_stack_with_no_layer": 0.052}, "r2SCAN": {"vacuum_step_hafnia_less_silica_eV": -2.145, "slab_gap_eV": 2.828, "highest_filled_state_shares": {"O": 0.94, "Si": 0.0, "Hf": 0.01, "Eu": 0.04, "Nb": 0.01}, "lowest_empty_state_shares": {"O": 0.14, "Si": 0.0, "Hf": 0.05, "Eu": 0.02, "Nb": 0.79}, "threshold_shift_V": 0.775, "largest_force_left_eV_per_angstrom": 0.09, "dopants": {"Eu": {"effective_coordination_number": 4.7, "oxygen_bond_angstrom": 2.282, "share_of_its_oxygens_on_Si": 0.32, "share_of_its_oxygens_on_Hf": 0.53}, "Nb": {"effective_coordination_number": 4.98, "oxygen_bond_angstrom": 1.96, "share_of_its_oxygens_on_Si": 0.1, "share_of_its_oxygens_on_Hf": 0.7}}, "Si_O_Si_bridges": 42, "oxygens_on_one_Si": 12, "O_O_bonds": 0}, "structure_from_the_learned_potentials": {"cell_angstrom": [10.5, 10.5, 30.0], "elements": "O O Si O O O O Si Si O O Si O O O Si O O Si Si Si O O Si O O O Si O O Si Si O O O O O Si Si O O O Si Si O O Si O O Si O O O O O O O O O Si O Si Si O O O O Si Si O O Si Hf O O O Hf Hf O O O Hf O Hf O Hf Hf O O Hf Hf O O O O Hf O O O O Hf Hf O Hf Hf O O O O O O O O O Hf Hf Hf Hf O O O O O Hf O O Hf O O O O Hf O O O Hf Hf O O O Hf O O O O O Eu O O Eu O O Nb O Nb O Eu Nb O O Eu O O O O Nb O O", "tags": "100010111010110001101101111100110011101101010001000101011110010100001000112212121111212222222122211212122112112211121222122111111112122211221221111111111111111111111111", "positions_angstrom": [[10.014, 0.62, 11.456], [0.514, 7.755, 8.244], [7.578, 5.099, 6.283], [5.448, 2.96, 7.637], [1.67, 7.077, 12.018], [6.96, 9.418, 6.066], [8.984, 4.535, 12.216], [10.235, 1.514, 10.114], [2.574, 0.6, 9.621], [1.35, 4.02, 5.698], [1.466, 9.461, 13.094], [0.034, 3.964, 6.683], [1.261, 1.529, 9.591], [9.484, 9.048, 16.03], [3.249, 5.728, 5.929], [6.077, 6.374, 8.536], [7.47, 6.648, 5.709], [9.956, 5.833, 10.065], [9.086, 9.787, 11.792], [3.808, 7.034, 6.693], [5.056, 4.981, 10.884], [7.082, 1.634, 10.837], [5.039, 7.69, 5.864], [4.969, 0.549, 14.274], [1.165, 4.551, 11.547], [8.067, 9.694, 10.534], [5.852, 9.768, 13.645], [4.878, 3.424, 17.402], [6.71, 7.757, 7.97], [0.316, 5.029, 7.874], [6.851, 0.23, 10.075], [2.887, 9.976, 12.544], [4.504, 6.445, 8.067], [2.979, 3.756, 7.77], [9.142, 2.874, 16.259], [2.769, 0.265, 11.165], [9.837, 3.066, 10.304], [4.164, 3.02, 8.594], [10.095, 4.493, 11.05], [9.921, 8.366, 11.879], [4.05, 3.232, 5.446], [2.011, 6.122, 9.604], [5.555, 2.891, 6.031], [0.711, 8.046, 12.844], [9.461, 0.794, 8.877], [3.743, 1.508, 9.002], [9.966, 0.881, 7.347], [5.592, 9.974, 10.84], [0.534, 10.145, 7.035], [2.902, 4.169, 6.178], [2.411, 9.718, 8.774], [5.974, 6.086, 10.091], [6.595, 4.036, 5.518], [6.11, 4.497, 11.966], [0.008, 2.388, 7.071], [6.428, 7.738, 12.132], [3.694, 2.362, 17.712], [3.714, 5.58, 11.555], [3.908, 8.734, 12.334], [0.559, 6.25, 8.885], [9.084, 4.483, 6.117], [5.506, 9.006, 12.161], [1.488, 8.949, 7.688], [4.546, 3.8, 9.928], [8.576, 0.774, 6.537], [6.12, 1.372, 5.856], [6.996, 5.216, 7.818], [7.029, 0.372, 6.792], [2.164, 5.802, 11.197], [2.605, 8.134, 6.802], [6.599, 0.377, 8.416], [6.583, 7.89, 6.345], [6.357, 0.702, 17.103], [0.244, 9.068, 20.624], [6.519, 5.632, 24.546], [1.6, 0.384, 22.74], [4.014, 4.098, 20.469], [2.711, 9.131, 23.022], [5.74, 1.884, 13.936], [9.377, 3.882, 22.542], [8.025, 7.307, 19.053], [0.395, 7.453, 16.242], [8.499, 9.921, 13.289], [9.564, 3.836, 20.342], [4.077, 2.134, 24.51], [4.144, 0.171, 20.41], [0.124, 0.381, 24.127], [4.13, 0.385, 22.546], [9.325, 2.134, 24.501], [2.714, 2.134, 23.031], [7.961, 5.631, 23.018], [9.324, 5.637, 24.497], [6.52, 9.127, 24.546], [7.937, 0.282, 18.629], [1.268, 2.132, 24.554], [5.375, 0.378, 24.131], [4.127, 3.881, 22.547], [8.192, 9.218, 20.797], [2.419, 3.968, 19.156], [6.846, 3.879, 22.739], [4.263, 7.393, 20.453], [5.374, 7.379, 24.124], [0.015, 10.435, 18.617], [5.375, 3.88, 24.132], [7.962, 2.131, 23.024], [8.408, 2.118, 20.906], [2.877, 5.75, 20.844], [1.597, 3.882, 22.741], [1.726, 6.139, 16.941], [6.585, 9.02, 16.975], [9.374, 7.381, 22.535], [6.847, 0.38, 22.737], [8.089, 4.027, 18.956], [4.635, 4.585, 16.327], [6.844, 8.984, 19.123], [0.122, 3.882, 24.13], [9.53, 7.334, 20.423], [2.711, 5.634, 23.024], [1.266, 5.634, 24.548], [9.378, 0.386, 22.539], [8.167, 5.609, 20.917], [4.125, 7.379, 22.54], [6.519, 2.128, 24.55], [7.751, 9.132, 15.017], [0.353, 2.194, 19.954], [1.734, 8.974, 17.101], [9.359, 0.412, 20.291], [5.412, 5.678, 20.781], [2.547, 0.318, 19.069], [0.204, 7.499, 18.639], [3.498, 2.117, 20.783], [0.122, 7.381, 24.122], [0.181, 5.65, 20.508], [1.594, 7.382, 22.73], [4.077, 9.13, 24.497], [7.961, 9.13, 23.016], [6.807, 5.634, 19.302], [6.756, 4.72, 14.344], [6.845, 7.381, 22.729], [1.268, 9.128, 24.546], [1.532, 5.796, 18.851], [9.326, 9.132, 24.492], [4.075, 5.634, 24.502], [1.076, 1.909, 17.05], [5.46, 7.345, 18.748], [5.191, 10.415, 18.673], [9.729, 0.664, 16.713], [7.358, 7.179, 14.787], [9.591, 5.884, 16.236], [4.211, 8.555, 16.995], [3.478, 0.487, 13.651], [0.372, 7.399, 14.262], [1.91, 2.128, 18.582], [2.851, 7.57, 18.94], [6.036, 5.803, 15.646], [6.233, 2.639, 17.067], [7.164, 2.773, 12.651], [1.426, 9.113, 19.065], [5.484, 9.061, 20.72], [4.803, 0.151, 15.862], [7.578, 6.14, 12.808], [5.23, 4.153, 18.858], [7.758, 0.569, 15.727], [7.118, 5.461, 17.184], [2.895, 9.13, 20.861], [8.973, 4.416, 17.151], [4.745, 7.164, 15.554], [10.475, 4.372, 18.359]]}, "structure_after_r2SCAN": {"cell_angstrom": [10.5, 10.5, 30.0], "elements": "O O Si O O O O Si Si O O Si O O O Si O O Si Si Si O O Si O O O Si O O Si Si O O O O O Si Si O O O Si Si O O Si O O Si O O O O O O O O O Si O Si Si O O O O Si Si O O Si Hf O O O Hf Hf O O O Hf O Hf O Hf Hf O O Hf Hf O O O O Hf O O O O Hf Hf O Hf Hf O O O O O O O O O Hf Hf Hf Hf O O O O O Hf O O Hf O O O O Hf O O O Hf Hf O O O Hf O O O O O Eu O O Eu O O Nb O Nb O Eu Nb O O Eu O O O O Nb O O", "tags": "100010111010110001101101111100110011101101010001000101011110010100001000112212121111212222222122211212122112112211121222122111111112122211221221111111111111111111111111", "positions_angstrom": [[10.07, 0.616, 11.416], [0.514, 7.755, 8.244], [7.578, 5.099, 6.283], [5.448, 2.96, 7.637], [1.642, 7.15, 11.971], [6.96, 9.418, 6.066], [9.069, 4.572, 12.27], [10.25, 1.536, 10.088], [2.567, 0.615, 9.598], [1.35, 4.02, 5.698], [1.425, 9.586, 13.002], [0.034, 3.964, 6.683], [1.259, 1.548, 9.533], [9.542, 9.411, 15.93], [3.249, 5.728, 5.929], [6.077, 6.374, 8.536], [7.47, 6.648, 5.709], [9.97, 5.842, 10.083], [9.066, 9.865, 11.798], [3.808, 7.034, 6.693], [5.091, 5.003, 10.891], [7.203, 1.671, 10.765], [5.039, 7.69, 5.864], [4.934, 0.811, 14.231], [1.216, 4.593, 11.562], [8.069, 9.699, 10.533], [5.826, 10.008, 13.646], [4.961, 3.904, 17.416], [6.71, 7.757, 7.97], [0.316, 5.029, 7.874], [6.879, 0.263, 10.052], [2.866, 10.115, 12.541], [4.504, 6.445, 8.067], [2.979, 3.756, 7.77], [9.196, 3.289, 16.255], [2.778, 0.381, 11.157], [9.867, 3.084, 10.339], [4.164, 3.02, 8.594], [10.149, 4.513, 11.075], [9.813, 8.392, 12.038], [4.05, 3.232, 5.446], [2.02, 6.138, 9.598], [5.555, 2.891, 6.031], [0.734, 8.131, 12.842], [9.461, 0.794, 8.877], [3.743, 1.508, 9.002], [9.966, 0.881, 7.347], [5.593, 10.107, 10.856], [0.534, 10.145, 7.035], [2.902, 4.169, 6.178], [2.411, 9.718, 8.774], [5.991, 6.132, 10.102], [6.595, 4.036, 5.518], [6.194, 4.542, 11.941], [0.008, 2.388, 7.071], [6.373, 7.886, 12.167], [3.781, 2.851, 17.75], [3.748, 5.63, 11.558], [3.892, 8.878, 12.376], [0.559, 6.25, 8.885], [9.084, 4.483, 6.117], [5.482, 9.172, 12.195], [1.488, 8.949, 7.688], [4.567, 3.828, 9.922], [8.576, 0.774, 6.537], [6.12, 1.372, 5.856], [6.996, 5.216, 7.818], [7.029, 0.372, 6.792], [2.197, 5.856, 11.195], [2.605, 8.134, 6.802], [6.599, 0.377, 8.416], [6.583, 7.89, 6.345], [6.464, 1.178, 17.022], [0.273, 9.613, 20.598], [6.586, 6.19, 24.495], [1.666, 0.942, 22.689], [4.082, 4.632, 20.434], [2.778, 9.689, 22.971], [5.66, 2.147, 13.826], [9.443, 4.44, 22.491], [8.064, 7.843, 19.033], [0.451, 7.873, 16.249], [8.446, 10.207, 13.245], [9.623, 4.376, 20.328], [4.143, 2.692, 24.46], [4.222, 0.721, 20.352], [0.191, 0.938, 24.076], [4.196, 0.942, 22.495], [9.392, 2.691, 24.451], [2.78, 2.691, 22.98], [8.027, 6.189, 22.967], [9.39, 6.194, 24.447], [6.587, 9.685, 24.496], [7.998, 0.789, 18.587], [1.334, 2.69, 24.503], [5.442, 0.936, 24.08], [4.194, 4.439, 22.496], [8.244, 9.767, 20.76], [2.509, 4.518, 19.136], [6.913, 4.437, 22.688], [4.319, 7.934, 20.423], [5.441, 7.936, 24.074], [0.086, 11.045, 18.593], [5.441, 4.438, 24.081], [8.029, 2.688, 22.973], [8.439, 2.66, 20.872], [2.939, 6.291, 20.813], [1.664, 4.44, 22.69], [1.808, 6.638, 16.989], [6.688, 9.501, 16.955], [9.441, 7.938, 22.484], [6.914, 0.938, 22.686], [8.135, 4.55, 18.978], [4.653, 5.087, 16.384], [6.895, 9.52, 19.105], [0.189, 4.439, 24.079], [9.561, 7.867, 20.388], [2.777, 6.191, 22.974], [1.333, 6.192, 24.497], [9.445, 0.943, 22.488], [8.214, 6.168, 20.887], [4.192, 7.937, 22.49], [6.586, 2.686, 24.5], [7.765, 9.484, 15.029], [0.392, 2.722, 19.992], [1.711, 9.488, 17.045], [9.386, 0.976, 20.234], [5.458, 6.221, 20.744], [2.646, 0.83, 19.016], [0.235, 8.001, 18.64], [3.55, 2.658, 20.754], [0.188, 7.939, 24.071], [0.22, 6.193, 20.516], [1.66, 7.94, 22.679], [4.144, 9.687, 24.446], [8.027, 9.688, 22.966], [6.854, 6.17, 19.273], [6.736, 5.09, 14.339], [6.911, 7.939, 22.678], [1.335, 9.686, 24.496], [1.574, 6.31, 18.887], [9.393, 9.69, 24.441], [4.142, 6.192, 24.451], [1.189, 2.487, 16.978], [5.509, 7.875, 18.731], [5.301, 10.962, 18.642], [9.92, 1.084, 16.531], [7.483, 7.539, 14.747], [9.642, 6.342, 16.269], [4.21, 9.029, 16.964], [3.418, 0.617, 13.684], [0.548, 7.569, 14.32], [1.954, 2.663, 18.571], [2.881, 8.096, 18.947], [6.069, 6.255, 15.602], [6.302, 3.114, 17.02], [7.308, 2.804, 12.593], [1.465, 9.651, 19.047], [5.534, 9.6, 20.69], [4.866, 0.566, 15.855], [7.694, 6.344, 12.738], [5.34, 4.628, 18.87], [7.834, 0.987, 15.627], [7.159, 5.948, 17.185], [2.965, 9.692, 20.829], [9.0, 4.855, 17.152], [4.802, 7.665, 15.466], [10.539, 4.847, 18.391]]}, "run_times": ["melt and quench of 2 cells with the learned potential PET-MAD, 64 runs (168 atoms): 2,501 to 6,194 s each on 4 vCPUs (AMD EPYC, Intel Xeon).", "r²SCAN relaxation in VASP, 128 runs (168 atoms): 1,434 to 18,487 s each on 16 vCPUs (AMD EPYC, Intel Xeon).", "HSE06 single point in VASP, 4 runs (168 atoms): 1,682 to 2,807 s each on 16 vCPUs (AMD EPYC, Intel Xeon)."]}